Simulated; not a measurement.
{"subject": "Diffusion of S in place of Si, with one Si vacancy, along the coincidence interface of Pnma NiSi(010) with two sheets of graphene", "series": ["Vacancies, alone or with a guest, diffusing along the coincidence interface of Pnma NiSi(010) with two sheets of graphene, in which the moving element changes", "Diffusion of S in place of Si, with one Si vacancy, along interfaces of NiSi (MnP type), in which the liner or cap changes"], "method": "Plane-wave PAW r²SCAN+rVV10, at a cutoff of 480 eV, with no spin–orbit coupling, zero-point energy, tunnelling or entropy. The periodic cell has 214 sites and one defect, 7.5 Å from its images. Its size is fixed, as are the atoms at its second interface, 15.1 Å away through the NiSi and 6.9 Å on the other side. The sheets were kept from sliding as a whole. The perfect crystal's cell has 96 sites, and meshes that are about as dense. A learned potential proposed the defect's forms and the hops between them, some of several atoms at once, from 4.5 Å into the NiSi, where heights are negative, to 1.0 Å beyond the interface. The guest wasn't tried on the sites of the C or inside that, where it may lie lower. An optimiser of ours then relaxed on r²SCAN+rVV10's forces the forms that might be lowest, and the forms and saddles of the lowest routes, aiming at 0.03 eV/Å, on 3 k-points and with a Gaussian smearing of 0.25 eV. Those runs had no spin. It passed by those of the host's hops that the potential, corrected by the case's DFT results, put about 0.3 eV or more under their route's top. For some lesser hop it found only a path that stays under the route's top, and no saddle. Hops in which atoms pass from site to site in a ring round the cell, or that take an antisite about half its width from the rest of the defect, were left out. Each relaxed hop was traced from end to end, in steps that move no atom by more than about 1 Å, so a short one may have no points but its ends and its top. No frequencies were calculated. Each energy is a single point on 24 k-points, with a search for lower electronic states, extrapolated from a smearing of 0.15 eV. There the program solves a few k-points and interpolates to the rest, and the search's trials take a coarser mesh. The other methods are such single points on r²SCAN+rVV10's deciding structures, on 24 k-points, scaled to their own volume of NiSi: rev-vdW-DF2 (390 eV, lengths × 1.009) and RPBE+D4 (390 eV, lengths × 0.9953). Lengths, charges and moments are r²SCAN+rVV10's. A route is a chain of hops that carries S on without end, at least partly along the named direction, and its migration barrier is its highest point over that defect's lowest form. A guest and its vacancy or extra atom travel together, within about half the cell's width, so routes on which they part are left out. Of the host's atoms only Si was sent from site to site, so forms and routes with antisites weren't sought, though any that turned up count. They could raise or lower the barrier. Each migration barrier counts from the lowest state in its own cell, so where the interface binds the mover it can have a higher one than the crystal and still carry more.", "known_errors": "In random cases without a gap, a second search, twice as hard and on another potential, changed the easiest direction's value by 0.03 eV on average (2% of the mean value), and by over 0.1 eV in 4 of 32, and the other direction's by 0.02 eV on average (1% of the mean value), and by over 0.1 eV in 3 of 32. In tests, mostly of metals' grain boundaries, a new search in a cell of about twice the area changed the easiest direction's value by 0.15 eV on average (8% of the mean value), and by over 0.1 eV in 7 of 12, and the other direction's by 0.13 eV on average (6% of the mean value), and by over 0.1 eV in 3 of 11. One ordered boundary or interface at 0 K isn't a real one, which is more disordered and has many routes. ", "lab_check": "This sort missed its lab check, of activation energies along wires' interfaces. Differences between liners or caps were off by 0.39 eV, or 128% of their measured size. Real liners and caps are often amorphous, and ours are crystals.", "clean_interface": {"method": "r²SCAN+rVV10", "surface_cells_of_wire_and_partner": [4, 21], "angle_between_their_shortest_lattice_vectors_deg": 12.6, "wire_strain_percent": 0, "partner_principal_strains_percent": [2.4, 1.0], "wire_thickness_A": 15.1, "partner_thickness_A": 6.9, "wire_atoms_in_a_full_layer": 16, "wire_atoms_added_at_the_interface": 2, "wires_outer_layers": [{"atoms": 18, "spacing_from_the_partners_first_layer_A": 3.51}], "pairs_across_the_interface": {"Ni-C": {"shortest_A": 3.1}, "Si-C": {"shortest_A": 3.19}}, "work_of_separation_J_m2": 0.41, "parted_face": "The faces keep the interface's own arrangement or number of atoms, so they aren't both perfect.", "work_of_adhesion_against_a_perfect_face_J_m2": 0.42, "work_of_parting_one_layer_within_the_wire_J_m2": 3.27, "found_by": "learned potentials' searches over translations and the number of the wire's formula units, with the lowest forms relaxed in r²SCAN+rVV10. The orientation and termination were chosen, and the interface was kept sharp."}, "doubts": ["Some of these results are doubtful; see the notes after them."], "in_the_perfect_crystal": [{"defect": "S in place of Si, with one Si vacancy", "searched": {"PET-MAD": {"starts": 53, "forms": 26, "paths": 140}, "r²SCAN+rVV10": {"forms": 3, "paths": 2, "further_tops_looked_at": 4}}, "forms": [{"form": "A", "S": {"neighbours_A": {"Ni": [2.22, 2.23, 2.24, 2.34, 2.39, 2.47], "Si": [2.66]}, "next_atom_beyond_those_A": 3.18, "Voronoi_volume_A3": 13.0, "from_the_nearest_Si_site_A": 0.14, "Bader_charge_e": -0.64}, "emptiest_Si_site_before_it_was_emptied": {"neighbours_A": {"Ni": [2.26, 2.3, 2.3, 2.36, 2.38, 2.38], "Si": [2.64, 2.64]}, "next_atom_beyond_those_A": 3.15, "Voronoi_volume_A3": 12.3}, "nearest_atom_to_that_site_now_A": 2.25, "S_to_that_A": 2.52, "over_the_lowest_form_eV": {"r²SCAN+rVV10": 0.0}}, {"form": "B", "S": {"neighbours_A": {"Ni": [2.19, 2.27, 2.3, 2.3, 2.37, 2.37], "Si": [2.75, 2.75]}, "next_atom_beyond_those_A": 3.2, "Voronoi_volume_A3": 12.2, "from_the_nearest_Si_site_A": 0.09, "Bader_charge_e": -0.63}, "emptiest_Si_site_before_it_was_emptied": {"neighbours_A": {"Ni": [2.26, 2.3, 2.3, 2.36, 2.38, 2.38], "Si": [2.64, 2.64]}, "next_atom_beyond_those_A": 3.15, "Voronoi_volume_A3": 12.3}, "nearest_atom_to_that_site_now_A": 2.28, "S_to_that_A": 4.46, "over_the_lowest_form_eV": {"r²SCAN+rVV10": 0.33}}], "main_hops": [{"hop": 1, "between_forms": ["A", "A"], "atoms_that_move_A": [["S", 2.4]], "S_at_the_top": {"neighbours_A": {"Ni": [2.09, 2.13]}, "next_atom_beyond_those_A": 2.4, "Voronoi_volume_A3": 14.4, "Bader_charge_e": -0.69}, "top_over_its_two_ends_eV": {"r²SCAN+rVV10": [1.24, 1.24]}, "top_over_the_lowest_form_eV": {"r²SCAN+rVV10": 1.24}}, {"hop": 2, "between_forms": ["A", "B"], "atoms_that_move_A": [["Si", 3.17]], "Si_at_the_top": {"neighbours_A": {"Ni": [2.16, 2.17, 2.18, 2.33], "Si": [2.3, 2.51]}, "next_atom_beyond_those_A": 2.86, "Voronoi_volume_A3": 12.9, "Bader_charge_e": 0.5}, "top_over_its_two_ends_eV": {"r²SCAN+rVV10": [1.51, 1.18]}, "top_over_the_lowest_form_eV": {"r²SCAN+rVV10": 1.51}}], "lowest_route_in_any_direction": {"hops_in_a_repeat": 6, "repeat_A": 3.34, "highest_hop": 2, "migration_barrier_eV": {"r²SCAN+rVV10": 1.51, "rev-vdW-DF2": 1.44, "RPBE+D4": 1.75}}}], "at_the_interface": [{"defect": "S in place of Si, with one Si vacancy", "searched": {"PET-MAD": {"starts": 224, "forms": 315, "paths": 457}, "r²SCAN+rVV10": {"forms": 84, "paths": 47, "further_tops_looked_at": 22}}, "forms": [{"form": "A", "S": {"height_A": -1.17, "neighbours_A": {"Ni": [2.13, 2.39], "Si": [2.15]}, "next_atom_beyond_those_A": 3.0, "Voronoi_volume_A3": 21.6, "from_the_nearest_Si_site_A": 1.11, "Bader_charge_e": -0.99}, "emptiest_Si_site_before_it_was_emptied": {"height_A": -1.37, "neighbours_A": {"Ni": [2.31, 2.35, 2.42], "Si": [2.43, 2.5, 2.57]}, "next_atom_beyond_those_A": 2.92, "Voronoi_volume_A3": 16.3}, "nearest_atom_to_that_site_now_A": 2.19, "S_to_that_A": 2.73, "over_the_lowest_form_eV": {"r²SCAN+rVV10": 0.0}}, {"form": "B", "S": {"height_A": -1.1, "neighbours_A": {"Si": [2.14], "Ni": [2.17, 2.42]}, "next_atom_beyond_those_A": 2.96, "Voronoi_volume_A3": 20.1, "from_the_nearest_Si_site_A": 1.12, "Bader_charge_e": -1.01}, "emptiest_Si_site_before_it_was_emptied": {"height_A": -1.82, "neighbours_A": {"Ni": [2.22, 2.27, 2.31, 2.41], "Si": [2.54]}, "next_atom_beyond_those_A": 3.2, "Voronoi_volume_A3": 18.9}, "nearest_atom_to_that_site_now_A": 2.16, "S_to_that_A": 4.01, "over_the_lowest_form_eV": {"r²SCAN+rVV10": 1.02}}, {"form": "C", "S": {"height_A": -0.78, "neighbours_A": {"Ni": [2.13, 2.14], "Si": [2.19]}, "next_atom_beyond_those_A": 2.86, "Voronoi_volume_A3": 19.2, "from_the_nearest_Si_site_A": 2.06, "Bader_charge_e": -0.86}, "emptiest_Si_site_before_it_was_emptied": {"height_A": -1.82, "neighbours_A": {"Ni": [2.22, 2.27, 2.31, 2.41], "Si": [2.54]}, "next_atom_beyond_those_A": 3.2, "Voronoi_volume_A3": 18.9}, "nearest_atom_to_that_site_now_A": 2.09, "S_to_that_A": 3.0, "over_the_lowest_form_eV": {"r²SCAN+rVV10": 1.31}}, {"form": "D", "S": {"height_A": -1.74, "neighbours_A": {"Ni": [2.11, 2.26, 2.37, 2.46], "Si": [2.54]}, "next_atom_beyond_those_A": 3.34, "Voronoi_volume_A3": 20.0, "from_the_nearest_Si_site_A": 0.28, "Bader_charge_e": -0.66}, "emptiest_Si_site_before_it_was_emptied": {"height_A": -3.46, "neighbours_A": {"Ni": [2.23, 2.25, 2.27, 2.3, 2.31, 2.39], "Si": [2.61, 2.65]}, "next_atom_beyond_those_A": 3.17, "Voronoi_volume_A3": 11.8}, "nearest_atom_to_that_site_now_A": 1.27, "S_to_that_A": 3.05, "host_atoms_well_off_their_sites": 1, "over_the_lowest_form_eV": {"r²SCAN+rVV10": 1.42}}, {"form": "E", "S": {"height_A": -2.0, "neighbours_A": {"Ni": [2.21, 2.3, 2.4], "Si": [2.27]}, "next_atom_beyond_those_A": 3.14, "Voronoi_volume_A3": 21.0, "from_the_nearest_Si_site_A": 0.36, "Bader_charge_e": -0.86}, "emptiest_Si_site_before_it_was_emptied": {"height_A": -3.41, "neighbours_A": {"Ni": [2.23, 2.26, 2.3, 2.32, 2.34, 2.38], "Si": [2.59, 2.65]}, "next_atom_beyond_those_A": 3.14, "Voronoi_volume_A3": 11.9}, "nearest_atom_to_that_site_now_A": 2.06, "S_to_that_A": 2.32, "host_atoms_well_off_their_sites": 1, "over_the_lowest_form_eV": {"r²SCAN+rVV10": 2.01}}], "main_hops": [{"hop": 1, "between_forms": ["C", "B"], "atoms_that_move_A": [["S", 2.27]], "S_at_the_top": {"height_A": -0.96, "neighbours_A": {"Si": [2.17], "Ni": [2.2]}, "next_atom_beyond_those_A": 2.86, "Voronoi_volume_A3": 19.7, "Bader_charge_e": -0.89}, "top_over_its_two_ends_eV": {"r²SCAN+rVV10": [0.56, 0.85]}, "top_over_the_lowest_form_eV": {"r²SCAN+rVV10": 1.88}}, {"hop": 2, "between_forms": ["one that isn't listed", "E"], "atoms_that_move_A": [["Si", 0.75]], "Si_at_the_top": {"height_A": -3.42, "neighbours_A": {"Ni": [2.23, 2.26, 2.27, 2.27, 2.31, 2.65], "S": [2.52]}, "next_atom_beyond_those_A": 2.92, "Voronoi_volume_A3": 12.3, "Bader_charge_e": 0.79}, "top_over_the_lowest_form_eV": {"r²SCAN+rVV10": 2.04}}, {"hop": 3, "between_forms": ["one that isn't listed", "one that isn't listed"], "atoms_that_move_A": [["Si", 2.32], ["Ni", 1.52], ["Si", 1.22], ["Ni", 1.18]], "Si_at_the_top": {"height_A": -1.65, "neighbours_A": {"Ni": [2.26, 2.33, 2.61, 2.69, 2.76, 2.76], "Si": [2.45]}, "next_atom_beyond_those_A": 3.27, "Voronoi_volume_A3": 18.4, "Bader_charge_e": 0.18}, "top_over_the_lowest_form_eV": {"r²SCAN+rVV10": 2.04}}, {"hop": 4, "between_forms": ["E", "D"], "atoms_that_move_A": [["Si", 2.28], ["Ni", 1.54]], "Si_at_the_top": {"height_A": -3.03, "neighbours_A": {"S": [2.22], "Ni": [2.22, 2.26, 2.33, 2.38], "Si": [2.51]}, "next_atom_beyond_those_A": 2.9, "Voronoi_volume_A3": 13.4, "Bader_charge_e": 0.91}, "top_over_its_two_ends_eV": {"r²SCAN+rVV10": [0.1, 0.69]}, "top_over_the_lowest_form_eV": {"r²SCAN+rVV10": 2.11}}], "lowest_route_along_[100]": {"highest_hop": 4, "migration_barrier_eV": {"r²SCAN+rVV10": 2.11, "rev-vdW-DF2": 2.04, "RPBE+D4": 2.0}}, "lowest_route_along_[00-1]": {"highest_hop": 4, "migration_barrier_eV": {"r²SCAN+rVV10": 2.11, "rev-vdW-DF2": 2.04, "RPBE+D4": 2.0}}}], "result": {"in the perfect crystal": {"migration_barrier_eV": {"r²SCAN+rVV10": 1.51, "rev-vdW-DF2": 1.44, "RPBE+D4": 1.75}}, "along [100]": {"migration_barrier_eV": {"r²SCAN+rVV10": 2.11, "rev-vdW-DF2": 2.04, "RPBE+D4": 2.0}}, "along [00-1]": {"migration_barrier_eV": {"r²SCAN+rVV10": 2.11, "rev-vdW-DF2": 2.04, "RPBE+D4": 2.0}}, "segregation_energy_eV_negative_if_bound": {"r²SCAN+rVV10": -2.81, "rev-vdW-DF2": -2.69, "RPBE+D4": -2.78}, "easiest_top_over_the_lowest_state_in_the_perfect_crystal_eV": {"r²SCAN+rVV10": -0.7, "rev-vdW-DF2": -0.65, "RPBE+D4": -0.78}, "easiest_direction_less_the_perfect_crystal_eV": {"r²SCAN+rVV10": 0.6, "rev-vdW-DF2": 0.6, "RPBE+D4": 0.25}, "agreement": "The methods agree on the sign. In r²SCAN+rVV10, rev-vdW-DF2 and RPBE+D4 the migration barrier is higher along the interface. They span 0.35 eV, or 58% of the largest.", "with_the_segregation_energy_counted": {"about": "That difference plus the segregation energy is the change in the activation energy of the flux that this defect carries, while it's dilute and in equilibrium with the perfect crystal. A strongly bound one soon fills its sites, and then gains less. Another defect may carry more.", "easiest_direction_less_the_perfect_crystal_eV": {"r²SCAN+rVV10": -2.21, "rev-vdW-DF2": -2.09, "RPBE+D4": -2.53}, "agreement": "The methods agree on the sign. In r²SCAN+rVV10, rev-vdW-DF2 and RPBE+D4 that flux has a lower activation energy along the interface. They span 0.44 eV, or 17% of the largest."}, "log10_rates": {"about": "The common logarithm of (kT/h) exp(−E/kT), per second, with that migration barrier as E. The prefactor is assumed, and entropies and correlation are left out, so it may be off by a few powers of ten. It's for a defect that is already there.", "at_100_C": {"easiest direction": {"r²SCAN+rVV10": -15.6, "rev-vdW-DF2": -14.7, "RPBE+D4": -14.1, "spread": 1.5}, "perfect crystal": {"r²SCAN+rVV10": -7.5, "rev-vdW-DF2": -6.6, "RPBE+D4": -10.7, "spread": 4.1}}, "at_400_C": {"easiest direction": {"r²SCAN+rVV10": -2.7, "rev-vdW-DF2": -2.1, "RPBE+D4": -1.8, "spread": 0.9}, "perfect crystal": {"r²SCAN+rVV10": 1.8, "rev-vdW-DF2": 2.4, "RPBE+D4": 0.0, "spread": 2.4}}}}, "structures": {"of": "S in place of Si, with one Si vacancy, at the interface, relaxed in r²SCAN+rVV10", "cell_A": [[5.0979, 5.5565, 0.0], [-10.1958, 11.1131, 0.0], [0.3987, -1.5391, 21.9629]], "interface_at_z_A": 10.98, "symbols": "Ni Ni Ni Ni Ni Ni Ni Ni C C C C C C C C C C C C C C C C C C C C C C C C C C C C C C C C C C C C C C C C C C Si Si Si Si Si Si Si Si Ni Ni Ni Ni Ni Ni Ni Ni Ni Ni Ni Ni Ni Ni Ni Ni Ni Ni Ni Ni Ni Ni Ni Ni Ni Ni Ni Ni Ni Ni Ni Ni Ni Ni Ni Ni Ni Ni Ni Ni Ni Ni Ni Ni Ni Ni Ni Ni Ni Ni Ni Ni Ni Ni Ni Ni C C C C C C C C C C C C C C C C C C C C C C C C C C C C C C C C C C C C C C C C C C Ni Si Si Si Si Si Si Si Si Si Si Si Si Si Si Si Si Si Si Si Si Si Si Si Si Si Si Si Si Si Si Si Si Si Si Si Si Si Si Si Si Si Si Si Si Si Si Si Si Si Si Si Si Si Si Si S", "lowest_form_A": [[0.62, 7.2, 19.62], [3.17, 6.53, 19.61], [-4.48, 7.21, 19.62], [-1.93, 6.53, 19.61], [-4.48, 12.77, 19.61], [-1.94, 12.1, 19.61], [0.63, 1.66, 19.6], [-7.03, 12.1, 19.61], [-3.02, 2.6, 16.07], [1.75, 6.74, 16.07], [2.8, 5.77, 16.07], [2.48, 4.36, 16.07], [3.53, 3.39, 16.07], [-6.99, 13.09, 16.07], [-1.08, 11.06, 16.11], [-1.4, 9.65, 16.11], [-0.35, 8.68, 16.1], [-0.68, 7.27, 16.09], [0.38, 6.3, 16.08], [0.05, 4.89, 16.07], [1.11, 3.92, 16.07], [0.78, 2.51, 16.07], [1.83, 1.54, 16.07], [-8.69, 11.24, 16.07], [-4.24, 13.97, 16.08], [-4.56, 12.56, 16.1], [-3.51, 11.59, 16.11], [-3.83, 10.18, 16.11], [-2.78, 9.21, 16.11], [-3.1, 7.8, 16.1], [-2.05, 6.83, 16.1], [-2.38, 5.42, 16.09], [-1.32, 4.45, 16.08], [-1.65, 3.04, 16.07], [-0.59, 2.06, 16.07], [-0.92, 0.66, 16.06], [0.14, -0.32, 16.07], [-5.29, 14.94, 16.07], [-5.94, 12.12, 16.08], [-6.26, 10.71, 16.09], [-5.21, 9.74, 16.11], [-5.53, 8.33, 16.11], [-4.48, 7.36, 16.11], [-4.8, 5.95, 16.1], [-3.75, 4.98, 16.09], [1.02, 9.12, 16.08], [-7.63, 10.27, 16.08], [-7.96, 8.86, 16.09], [-6.9, 7.89, 16.1], [-2.13, 12.03, 16.11], [-0.2, 5.09, 19.54], [2.36, 3.11, 19.54], [-5.3, 5.1, 19.55], [-2.74, 3.09, 19.54], [-5.31, 10.66, 19.54], [-2.75, 8.65, 19.55], [-0.19, -0.46, 19.53], [-7.85, 8.66, 19.53], [-1.82, 4.42, 21.16], [0.72, 3.76, 21.16], [-1.83, 9.98, 21.15], [-4.37, 3.76, 21.16], [-6.93, 9.99, 21.15], [-4.38, 9.33, 21.16], [3.28, 4.43, 21.16], [-9.47, 9.33, 21.16], [0.25, 8.75, 0.88], [-2.3, 2.51, 0.88], [-4.85, 8.75, 0.88], [-2.31, 8.06, 0.87], [-4.85, 14.32, 0.87], [-7.4, 8.07, 0.87], [0.24, 3.21, 0.88], [-7.41, 13.63, 0.88], [-2.22, 5.97, 2.55], [0.33, 5.3, 2.54], [-2.22, 11.53, 2.51], [-4.78, 5.29, 2.52], [-7.32, 11.54, 2.51], [-4.76, 10.86, 2.51], [2.88, 5.98, 2.53], [-9.86, 10.86, 2.52], [0.22, 8.75, 4.17], [-2.32, 2.51, 4.18], [-4.85, 8.76, 4.14], [-2.32, 8.07, 4.2], [-4.86, 14.32, 4.15], [-7.41, 8.07, 4.17], [0.24, 3.2, 4.2], [-7.4, 13.64, 4.17], [-2.24, 5.97, 5.79], [0.32, 5.3, 5.87], [-2.24, 11.53, 5.85], [-4.79, 5.28, 5.81], [-7.31, 11.55, 5.82], [-4.76, 10.86, 5.81], [2.88, 5.99, 5.85], [-9.86, 10.86, 5.82], [0.19, 8.75, 7.47], [-2.32, 2.53, 7.55], [-4.89, 8.76, 7.54], [-2.42, 8.1, 7.52], [-4.83, 14.33, 7.49], [-7.4, 8.11, 7.4], [0.26, 3.18, 7.5], [2.81, 2.53, 7.53], [-2.18, 5.97, 9.01], [0.37, 5.3, 8.94], [-6.2, 7.38, 9.5], [-4.75, 5.29, 9.02], [-7.3, 11.55, 9.07], [-4.78, 10.87, 9.01], [2.9, 6.0, 9.03], [0.38, -0.23, 9.04], [2.1, 8.06, 12.73], [0.73, 7.62, 12.76], [2.83, 5.68, 12.69], [1.46, 5.23, 12.7], [3.56, 3.3, 12.67], [2.18, 2.85, 12.68], [-1.05, 10.97, 12.76], [-2.43, 10.52, 12.74], [-0.32, 8.59, 12.79], [-1.7, 8.14, 12.77], [0.4, 6.2, 12.73], [-0.97, 5.76, 12.74], [1.13, 3.82, 12.69], [-0.24, 3.38, 12.7], [1.86, 1.44, 12.68], [0.49, 1.0, 12.68], [-4.21, 13.88, 12.68], [-5.58, 13.44, 12.66], [-3.48, 11.5, 12.72], [-4.85, 11.05, 12.7], [-2.75, 9.12, 12.75], [-4.12, 8.67, 12.73], [-2.02, 6.74, 12.75], [-3.4, 6.29, 12.75], [-1.3, 4.35, 12.72], [-2.67, 3.91, 12.74], [-0.57, 1.97, 12.69], [-1.94, 1.53, 12.7], [0.16, -0.41, 12.67], [3.88, 4.7, 12.68], [-5.91, 12.02, 12.68], [-7.28, 11.58, 12.68], [-5.18, 9.64, 12.72], [-6.55, 9.2, 12.7], [-4.45, 7.26, 12.74], [-5.82, 6.82, 12.73], [-3.72, 4.88, 12.76], [0.0, 10.0, 12.79], [-7.61, 10.18, 12.69], [-8.98, 9.73, 12.68], [-6.88, 7.79, 12.71], [-3.15, 12.91, 12.71], [-5.49, 13.14, 9.54], [-0.94, 7.79, 21.15], [1.62, 5.94, 21.15], [-6.04, 7.8, 21.15], [-3.48, 5.94, 21.15], [-6.03, 13.36, 21.15], [-3.49, 11.51, 21.14], [-0.93, 2.23, 21.15], [1.61, 0.4, 21.15], [-0.63, 6.55, 0.86], [1.92, 4.72, 0.85], [-5.72, 6.56, 0.84], [-3.17, 4.71, 0.86], [-5.72, 12.13, 0.84], [-3.17, 10.26, 0.84], [-0.62, 1.01, 0.85], [-8.27, 10.27, 0.84], [-1.37, 9.34, 2.52], [1.19, 7.48, 2.53], [-6.46, 9.36, 2.51], [-3.9, 7.47, 2.52], [-6.46, 14.92, 2.52], [-3.9, 13.04, 2.51], [-1.35, 3.79, 2.54], [1.19, 1.93, 2.53], [-0.62, 6.57, 4.2], [1.93, 4.71, 4.2], [-5.73, 6.57, 4.18], [-3.19, 4.68, 4.18], [-5.72, 12.13, 4.17], [-3.17, 10.26, 4.18], [-0.63, 1.02, 4.19], [-8.27, 10.27, 4.18], [-1.4, 9.34, 5.91], [1.19, 7.51, 5.87], [-6.42, 9.36, 5.81], [-3.93, 7.5, 5.87], [3.77, 3.78, 5.86], [-3.91, 13.06, 5.85], [-1.37, 3.78, 5.88], [1.22, 1.93, 5.86], [-0.69, 6.62, 7.48], [1.96, 4.68, 7.5], [-5.77, 6.52, 7.47], [-3.2, 4.71, 7.49], [-5.72, 12.14, 7.47], [-3.19, 10.29, 7.56], [-0.62, 1.02, 7.5], [-8.27, 10.27, 7.5], [1.14, 7.4, 9.15], [-6.55, 9.48, 9.17], [-3.92, 7.35, 9.18], [3.73, 3.95, 9.18], [-3.34, 12.61, 9.23], [-1.36, 3.88, 9.09], [1.17, 1.87, 9.14], [-0.2, 8.95, 9.82]], "top_of_the_easiest_route_A": [[0.62, 7.2, 19.62], [3.17, 6.53, 19.61], [-4.48, 7.21, 19.62], [-1.93, 6.53, 19.61], [-4.48, 12.77, 19.61], [-1.94, 12.1, 19.61], [0.63, 1.66, 19.6], [-7.03, 12.1, 19.61], [-3.02, 2.6, 16.07], [1.75, 6.74, 16.07], [2.8, 5.77, 16.07], [2.48, 4.36, 16.07], [3.53, 3.39, 16.07], [-6.99, 13.09, 16.07], [-1.08, 11.06, 16.11], [-1.4, 9.65, 16.11], [-0.35, 8.68, 16.1], [-0.68, 7.27, 16.09], [0.38, 6.3, 16.08], [0.05, 4.89, 16.07], [1.11, 3.92, 16.07], [0.78, 2.51, 16.07], [1.83, 1.54, 16.07], [-8.69, 11.24, 16.07], [-4.24, 13.97, 16.08], [-4.56, 12.56, 16.1], [-3.51, 11.59, 16.11], [-3.83, 10.18, 16.11], [-2.78, 9.21, 16.11], [-3.1, 7.8, 16.1], [-2.05, 6.83, 16.1], [-2.38, 5.42, 16.09], [-1.32, 4.45, 16.08], [-1.65, 3.04, 16.07], [-0.59, 2.06, 16.07], [-0.92, 0.66, 16.06], [0.14, -0.32, 16.07], [-5.29, 14.94, 16.07], [-5.94, 12.12, 16.08], [-6.26, 10.71, 16.09], [-5.21, 9.74, 16.11], [-5.53, 8.33, 16.11], [-4.48, 7.36, 16.11], [-4.8, 5.95, 16.1], [-3.75, 4.98, 16.09], [1.02, 9.12, 16.08], [-7.63, 10.27, 16.08], [-7.96, 8.86, 16.09], [-6.9, 7.89, 16.1], [-2.13, 12.03, 16.11], [-0.2, 5.09, 19.54], [2.36, 3.11, 19.54], [-5.3, 5.1, 19.55], [-2.74, 3.09, 19.54], [-5.31, 10.66, 19.54], [-2.75, 8.65, 19.55], [-0.19, -0.46, 19.53], [-7.85, 8.66, 19.53], [-1.82, 4.42, 21.16], [0.73, 3.76, 21.16], [-1.83, 9.98, 21.16], [-4.37, 3.76, 21.16], [-6.93, 9.98, 21.16], [-4.38, 9.33, 21.15], [3.29, 4.43, 21.16], [-9.47, 9.33, 21.16], [0.25, 8.75, 0.87], [-2.29, 2.51, 0.88], [-4.86, 8.76, 0.87], [-2.31, 8.06, 0.87], [-4.86, 14.32, 0.89], [-7.42, 8.07, 0.89], [0.26, 3.2, 0.89], [-7.4, 13.64, 0.88], [-2.22, 5.97, 2.51], [0.34, 5.31, 2.52], [-2.23, 11.52, 2.5], [-4.77, 5.28, 2.5], [-7.31, 11.54, 2.53], [-4.78, 10.86, 2.52], [2.9, 5.99, 2.53], [-9.86, 10.87, 2.58], [0.25, 8.75, 4.17], [-2.29, 2.54, 4.2], [-4.89, 8.74, 4.18], [-2.33, 8.05, 4.14], [-4.86, 14.31, 4.2], [-7.41, 8.06, 4.12], [0.26, 3.24, 4.17], [-7.41, 13.66, 4.2], [-2.23, 5.98, 5.8], [0.34, 5.31, 5.82], [-2.24, 11.49, 5.74], [-4.78, 5.27, 5.81], [-7.3, 11.56, 5.91], [-4.78, 10.83, 5.86], [2.9, 6.01, 5.86], [-9.83, 10.89, 5.78], [0.22, 8.8, 7.42], [-2.31, 2.68, 7.57], [-4.89, 8.69, 7.57], [-2.37, 8.03, 7.44], [-4.84, 14.38, 7.34], [-7.42, 8.1, 7.47], [0.33, 3.28, 7.57], [2.8, 2.62, 7.61], [-2.1, 6.19, 9.12], [0.39, 5.42, 9.05], [-6.24, 7.28, 9.53], [-4.97, 5.18, 9.02], [-7.31, 11.54, 8.92], [-4.64, 10.89, 8.99], [3.08, 6.2, 8.84], [1.5, -1.65, 9.39], [2.1, 8.06, 12.68], [0.73, 7.61, 12.7], [2.83, 5.67, 12.65], [1.46, 5.23, 12.65], [3.56, 3.29, 12.66], [2.18, 2.85, 12.65], [-1.05, 10.97, 12.77], [-2.43, 10.52, 12.77], [-0.32, 8.58, 12.74], [-1.7, 8.14, 12.75], [0.4, 6.2, 12.68], [-0.97, 5.76, 12.7], [1.13, 3.82, 12.64], [-0.24, 3.38, 12.65], [1.86, 1.44, 12.66], [0.49, 1.0, 12.65], [-4.21, 13.88, 12.71], [-5.58, 13.43, 12.68], [-3.48, 11.5, 12.76], [-4.85, 11.05, 12.74], [-2.75, 9.11, 12.77], [-4.12, 8.67, 12.76], [-2.02, 6.73, 12.73], [-3.4, 6.29, 12.74], [-1.3, 4.35, 12.68], [-2.67, 3.91, 12.69], [-0.57, 1.97, 12.64], [-1.94, 1.53, 12.65], [0.16, -0.41, 12.66], [3.88, 4.7, 12.65], [-5.91, 12.02, 12.7], [-7.28, 11.58, 12.68], [-5.18, 9.64, 12.74], [-6.55, 9.2, 12.74], [-4.45, 7.26, 12.76], [-5.82, 6.82, 12.76], [-3.72, 4.88, 12.72], [0.0, 9.99, 12.74], [-7.6, 10.17, 12.7], [-8.98, 9.73, 12.68], [-6.88, 7.79, 12.75], [-3.16, 12.9, 12.75], [-5.58, 13.24, 9.47], [-0.94, 7.8, 21.15], [1.62, 5.94, 21.15], [-6.05, 7.8, 21.15], [-3.49, 5.94, 21.14], [-6.03, 13.36, 21.15], [-3.49, 11.52, 21.15], [-0.93, 2.23, 21.15], [1.61, 0.4, 21.15], [-0.62, 6.57, 0.85], [1.94, 4.72, 0.85], [-5.73, 6.56, 0.84], [-3.16, 4.7, 0.84], [-5.73, 12.13, 0.85], [-3.19, 10.25, 0.84], [-0.61, 1.0, 0.86], [-8.29, 10.28, 0.86], [-1.36, 9.34, 2.51], [1.21, 7.49, 2.53], [-6.46, 9.37, 2.52], [-3.92, 7.47, 2.51], [-6.44, 14.92, 2.54], [-3.93, 13.03, 2.54], [-1.34, 3.8, 2.52], [1.21, 1.94, 2.54], [-0.62, 6.57, 4.17], [1.95, 4.74, 4.21], [-5.72, 6.56, 4.16], [-3.16, 4.7, 4.17], [-5.76, 12.12, 4.22], [-3.21, 10.22, 4.15], [-0.62, 1.05, 4.23], [-8.24, 10.27, 4.23], [-1.38, 9.31, 5.8], [1.25, 7.52, 5.87], [-6.5, 9.36, 5.86], [-3.95, 7.46, 5.85], [3.73, 3.84, 5.88], [-3.85, 13.05, 5.84], [-1.3, 3.77, 5.91], [1.18, 1.96, 5.89], [-0.6, 6.6, 7.44], [1.99, 4.8, 7.58], [-5.9, 6.46, 7.43], [-3.2, 4.82, 7.57], [-5.67, 12.21, 7.46], [-3.14, 10.18, 7.43], [-9.38, 11.06, 7.95], [-2.14, 10.73, 9.55], [1.2, 7.5, 9.09], [-6.46, 9.52, 9.1], [-4.0, 7.26, 9.14], [4.09, 4.24, 9.12], [-3.45, 12.8, 9.42], [-1.33, 4.01, 9.07], [-1.08, 8.47, 9.39], [1.15, 1.81, 9.1]]}, "notes_on_the_results": {"doubts": ["For S in place of Si, with one Si vacancy, at the interface: its route along [100] passes a form with an atom on another element's site, and such routes weren't sought systematically.", "For S in place of Si, with one Si vacancy, at the interface: its route along [00-1] passes a form with an atom on another element's site, and such routes weren't sought systematically.", "For S in place of Si, with one Si vacancy, at the interface: in RPBE+D4, the program warns that its dispersion energy at its highest point along [100] may not compare with other structures'.", "For S in place of Si, with one Si vacancy, at the interface: in RPBE+D4, the program warns that its dispersion energy at its highest point along [00-1] may not compare with other structures'.", "For S in place of Si, with one Si vacancy, in the perfect crystal: in RPBE+D4, the program warns that its dispersion energy at its lowest form may not compare with other structures'.", "For S in place of Si, with one Si vacancy, in the perfect crystal: in RPBE+D4, the program warns that its dispersion energy at its highest point in any direction may not compare with other structures'."]}, "run_times": ["r²SCAN+rVV10 stresses of the perfect crystal, for its lattice, in the DFT code (8 atoms): 113 s on 16 vCPUs (AMD EPYC).", "search for forms and paths on the learned potential PET-MAD (213 atoms): 8,422 s on 16 vCPUs (Intel Xeon).", "r²SCAN+rVV10 relaxations of forms, paths and saddles in the DFT code, 28 runs (213 atoms): 9 to 213 s each on one H100.", "force constants on the learned potential PET-MAD, from which DFT's optimiser starts, 22 runs (213 atoms): 69 to 1,051 s each on 8 vCPUs (AMD EPYC, Intel Xeon).", "search for forms and paths on the learned potential PET-MAD, 20 runs (95 to 213 atoms): 2 to 4,348 s each on 8 vCPUs (AMD EPYC, Intel Xeon).", "r²SCAN+rVV10 single point, with a search for lower electronic states, in the DFT code, 10 runs (213 to 214 atoms): 43 to 84 s each on one H100.", "rev-vdW-DF2 stresses of the perfect crystal, for its lattice, in the DFT code (8 atoms): 86 s on 16 vCPUs (AMD EPYC).", "rev-vdW-DF2 single point, with a search for lower electronic states, in the DFT code, 2 runs (213 atoms): 26 to 28 s each on one H100.", "RPBE+D4 stresses of the perfect crystal, for its lattice, in the DFT code (8 atoms): 76 s on 16 vCPUs (AMD EPYC).", "RPBE+D4 single point, with a search for lower electronic states, in the DFT code, 2 runs (213 atoms): 22 s each on one H100.", "rev-vdW-DF2 single point, with a search for lower electronic states, in the DFT code (214 atoms): 29 s on one H200.", "RPBE+D4 single point, with a search for lower electronic states, in the DFT code (214 atoms): 21 s on one H200.", "r²SCAN+rVV10 relaxations of forms, paths and saddles in the DFT code, 6 runs (95 atoms): 93 to 700 s each on 8 vCPUs (AMD EPYC 9755).", "r²SCAN+rVV10 single point, with a search for lower electronic states, in the DFT code, 5 runs (95 to 96 atoms): 505 to 756 s each on 8 vCPUs (AMD EPYC, AMD EPYC 9755).", "rev-vdW-DF2 single point, with a search for lower electronic states, in the DFT code, 3 runs (95 to 96 atoms): 274 to 353 s each on 8 vCPUs (AMD EPYC, AMD EPYC 9755).", "RPBE+D4 single point, with a search for lower electronic states, in the DFT code, 3 runs (95 to 96 atoms): 221 to 301 s each on 8 vCPUs (AMD EPYC, AMD EPYC 9755)."]}